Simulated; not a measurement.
{"formula": "AuF", "space_group": "P2_1/m", "property": "orbital make-up of the electronic states", "method": {"name": "r²SCAN+rVV10, with Löwdin's projections of the states", "program": "our DFT code", "known_error": "In our tests on 61 crystals, our DFT code and VASP agreed within 0.05 eV on a centre and 1 point on a share nine times in ten, but another choice of orbitals often changes a share by 10 to 60% of itself, and typically moves a centre by 0.1 eV, or by 0.3 for an early metal's d and 0.7 for a metal's p."}, "notes": ["Our DFT code projects the states on free atoms' orbitals, made orthogonal by Löwdin's method, and our own script averages over energy, so counts and shares are approximate.", "A shell's centre is the mean energy of the middle 80% of its filled states, over all its element's atoms, and its marks are the means around their 10% and 90% points. Its count includes its share of the bonds, so a formally empty shell has one too.", "What a shell has below the lowest energy that is counted, as in the 2s bands of N, O and F, is left out, so its count can be short.", "Energies are from the Fermi level, and states are counted down to −12 eV. A shell may have gaps between its marks, so its centre is a mean and needn't be a level. Weight in a distant band can pull a mark far out, and the centre too.", "Densities of states are of both spins, and are converged to about 5%, except beside narrow peaks and in dips. Those at the Fermi level are averaged over about 0.1 eV, so beside a steep edge they take in its tail.", "The rest of the states lies in shells that aren't named, such as most elements' outer s, or in no orbital, as between the atoms. Most metals' empty p shells aren't projected on, so their neighbours' counts and shares take in part of that weight.", "These states are calculated without spin–orbit coupling, which would split Au 5d."], "caution": "The crystal's structure or ground state is in some doubt; see the notes after the results.", "values": {"filled_shells": {"Au 5d": {"electrons_per_atom": 9.4, "centre_eV": -3.85, "lower_mark_eV": -6.5, "upper_mark_eV": -2.0}, "F 2p": {"electrons_per_atom": 5.6, "centre_eV": -4.65, "lower_mark_eV": -7.0, "upper_mark_eV": -2.3}}, "states_at_the_fermi_level_per_eV_per_atom": 0.057, "mean_states_per_eV_per_atom_in_ranges_from_the_fermi_level": {"−1.5 to 0 eV": 0.11, "−0.3 to 0 eV": 0.028, "0 to 0.3 eV": 0.23, "0 to 1.5 eV": 0.24}, "shares_at_the_fermi_level_percent": {"Au 5d": 58, "F 2p": 18, "the rest": 24}, "states_at_the_fermi_level_per_eV_per_atom_of_its_element": {"Au 5d": 0.066, "F 2p": 0.021}}, "structure": {"cell": {"a": 3.151, "b": 3.327, "c": 5.586, "beta": 93.24}, "sites": [["Au", "2e", 0.1073, 0.25, 0.3462], ["F", "2e", 0.7275, 0.25, 0.8706]], "relaxed_in": "r²SCAN+rVV10", "starting_structure": "a calculated one from the Open Quantum Materials Database"}, "ground_state": {"method": "r²SCAN+rVV10", "program": "our DFT code", "energy_above_hull_meV_per_atom": 36, "magnetic_order": "none"}, "notes_on_the_results": {"notes": ["Within 1.5 eV of the Fermi level the density of states, per eV and atom and averaged over about 0.1 eV, is highest (0.68) at +0.35 eV. It stays above half of that from +0.23 to +0.53 eV. Within 1.5 eV of the Fermi level it is lowest (0.028) at −0.15 eV.", "The remaining notes are on the crystal's structure and ground state.", "The ground state's bands, in r²SCAN+rVV10, touch or overlap only slightly, and that functional can close a real gap."]}, "run_times": {"this_property": ["Our DFT code, r²SCAN+rVV10 single point with density of states (4 atoms, 847 k-points, 5,040-point k-mesh for the density of states): 13 s on 16 vCPUs (AMD EPYC)."]}}